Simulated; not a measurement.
{"formula": "BaGe2S5", "space_group": "Fd-3m", "property": "refractive index and optical absorption", "method": {"name": "r²SCAN+rVV10 by independent particles, moved to HSE06's gap, without excitons, local fields, phonons or spin–orbit coupling", "program": "dft", "known_error": "In our tests on 54 crystals with direct gaps over 1.2 eV, it missed the refractive index measured below the gap by 3% on average, while Abbe numbers were about a quarter too high, and absorption near the edge was often only half the measured."}, "notes": ["The onsets share the error of HSE06's gap. In our tests on 150 semiconductors to which it gave 1 to 4 eV, HSE06 missed the measured gap by 0.3 eV on average, and was up to about 1 eV too narrow in ionic ones.", "The remaining notes are on the crystal's structure and ground state.", "The gap in r²SCAN+rVV10 is typically 20 to 30% too narrow, by our tests."], "structure": {"origin_choice": 2, "cell": {"a": 14.936}, "sites": [["Ba", "16c", 0, 0, 0], ["Ge", "32e", 0.2913, 0.2913, 0.2913], ["S", "32e", 0.2083, 0.2083, 0.2083], ["S", "48f", 0.4501, 0.125, 0.125]], "relaxed_in": "r²SCAN+rVV10", "starting_structure": "a measured one from the Crystallography Open Database"}, "values": {"refractive_index_at_long_wavelengths": 2.24, "electronic_permittivity": 5.0, "refractive_index_at_589_nm": 2.33, "abbe_number": 18, "onset_of_direct_absorption_at_1_per_μm_eV": 3.58, "onset_above_band_gap_eV": 0.22, "onset_of_direct_absorption_at_10_per_μm_eV": 4.02, "direct_absorption_at_589_nm_per_μm": 0, "efficiency_of_an_ideal_solar_cell_0.5_μm_thick_by_direct_absorption_percent": 1.0}, "ground_state": {"method": "r²SCAN+rVV10", "program": "dft", "energy_above_hull_meV_per_atom": 0, "magnetic_order": "none"}, "notes_on_the_results": {"notes": ["Every transition is moved up by 0.74 eV, which makes the least direct gap 3.36 eV, as in HSE06. That is also its band gap.", "The transition across r²SCAN+rVV10's least direct gap, at L, is forbidden or nearly so: its Kane energy 2|p|²/m is under 0.01 eV. The first transition at that point whose mean Kane energy is 1 eV or more lies 1.04 eV higher.", "Up to 10 eV, the mean ε₂, smoothed, has peaks of 4.9 at 5.0 eV, 8.3 at 6.2 eV and 8.8 at 7.9 eV."]}, "run_times": {"this_property": ["HSE06 single point with band energies (32 atoms, 16 k-points, bands at 1 k-point): 34 s on 32 vCPUs (AMD EPYC).", "r²SCAN+rVV10 single point with independent-particle optics (32 atoms, 3×3×3 k-mesh, 170 empty bands): 6.3 min on 16 vCPUs (AMD EPYC).", "r²SCAN+rVV10 single point with independent-particle optics (32 atoms, 3×3×3 k-mesh, 1 k-point for the optics, 85 empty bands): 37 s on 4 vCPUs (AMD EPYC).", "Together these used 2.0 vCPU-hours."]}}